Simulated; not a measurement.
{"formula": "Na9Sn4", "space_group": "P6_3/mmc", "property": "orbital make-up of the electronic states", "method": {"name": "r²SCAN, with Löwdin's projections of the states", "program": "our DFT code", "known_error": "In our tests on 61 crystals, our DFT code and VASP agreed within 0.05 eV on a centre and 1 point on a share nine times in ten, but another choice of orbitals often changes a share by 10 to 60% of itself, and typically moves a centre by 0.1 eV, or by 0.3 for an early metal's d and 0.7 for a metal's p."}, "notes": ["Our DFT code projects the states on free atoms' orbitals, made orthogonal by Löwdin's method, and our own script averages over energy, so counts and shares are approximate.", "A shell's centre is the mean energy of the middle 80% of its filled states, over all its element's atoms, and its marks are the means around their 10% and 90% points. Its count includes its share of the bonds, so a formally empty shell has one too.", "Energies are from the Fermi level, and states are counted down to −17 eV. A shell may have gaps between its marks, so its centre is a mean and needn't be a level. Weight in a distant band can pull a mark far out, and the centre too.", "Densities of states are of both spins, and are converged to about 5%, except beside narrow peaks and in dips. Those at the Fermi level are averaged over about 0.1 eV, so beside a steep edge they take in its tail.", "The rest of the states lies in shells that aren't named, such as most elements' outer s, or in no orbital, as between the atoms. Most metals' empty p shells aren't projected on, so their neighbours' counts and shares take in part of that weight.", "These states are calculated without spin–orbit coupling, which would split Sn 5p."], "structure": {"cell": {"a": 5.392, "c": 28.832}, "sites": [["Na", "2c", "1/3", "2/3", 0.25], ["Na", "4e", 0, 0, 0.1799], ["Na", "4f", "1/3", "2/3", 0.0179], ["Na", "4f", "1/3", "2/3", 0.1337], ["Na", "4f", "1/3", "2/3", 0.5927], ["Sn", "4e", 0, 0, 0.0513], ["Sn", "4f", "1/3", "2/3", 0.7013]], "relaxed_in": "r²SCAN", "starting_structure": "a calculated one from the Materials Project"}, "values": {"filled_shells": {"Sn 5s": {"electrons_per_atom": 1.6, "centre_eV": -6.95, "lower_mark_eV": -8.2, "upper_mark_eV": -4.6}, "Sn 5p": {"electrons_per_atom": 3.5, "centre_eV": -1.59, "lower_mark_eV": -3.4, "upper_mark_eV": -0.5}}, "states_at_the_fermi_level_per_eV_per_atom": 0.3, "mean_states_per_eV_per_atom_in_ranges_from_the_fermi_level": {"−1.5 to 0 eV": 0.43, "−0.3 to 0 eV": 0.28, "0 to 0.3 eV": 0.3, "0 to 1.5 eV": 0.24}, "shares_at_the_fermi_level_percent": {"Sn 5p": 82, "Sn 5s": 2, "the rest": 16}, "states_at_the_fermi_level_per_eV_per_atom_of_its_element": {"Sn 5s": 0.023, "Sn 5p": 0.79}}, "ground_state": {"method": "r²SCAN", "program": "our DFT code", "energy_above_hull_meV_per_atom": 0, "magnetic_order": "none"}, "notes_on_the_results": {"notes": ["Within 1.5 eV of the Fermi level the density of states, per eV and atom and averaged over about 0.1 eV, is highest (0.68) at −1.30 eV. It stays above half of that from −2.18 to −0.73 eV, which reaches beyond those 1.5 eV. Within 1.5 eV of the Fermi level it is lowest (0.10) at +1.05 eV."]}, "run_times": {"this_property": ["Our DFT code, r²SCAN single point with density of states (26 atoms, 192 k-points, 588-point k-mesh for the density of states): 53 s on 16 vCPUs (AMD EPYC)."]}}